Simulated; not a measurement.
{"formula": "Cs2K3CuAs2", "space_group": "P6_3/mmc", "property": "refractive index and optical absorption", "method": {"name": "r²SCAN+rVV10 by independent particles, moved to HSE06's gap, without excitons, local fields, phonons or spin–orbit coupling", "program": "dft", "known_error": "In our tests on 54 crystals with direct gaps over 1.2 eV, it missed the refractive index measured below the gap by 3% on average, while Abbe numbers were about a quarter too high, and absorption near the edge was often only half the measured."}, "notes": ["The onsets share the error of HSE06's gap. In our tests on 80 compounds of Cu or Ag, HSE06 missed the measured gap by 0.35 eV on average, and was usually too narrow."], "caution": "The crystal's structure or ground state is in some doubt; see the notes after the results.", "structure": {"cell": {"a": 5.764, "c": 20.031}, "sites": [["Cs", "4f", "1/3", "2/3", 0.0506], ["K", "2c", "1/3", "2/3", 0.25], ["K", "4e", 0, 0, 0.1564], ["Cu", "2d", "1/3", "2/3", 0.75], ["As", "4f", "1/3", "2/3", 0.6354]], "relaxed_in": "r²SCAN+rVV10", "starting_structure": "a calculated one, made by putting other elements into a structure from the Materials Project or the Crystallography Open Database and relaxing it with the learned potential PET-OMat"}, "values": {"refractive_index_at_long_wavelengths": 2.49, "electronic_permittivity": 6.22, "refractive_index_at_589_nm": 2.59, "birefringence_at_long_wavelengths": 0.482, "birefringence_at_589_nm": 0.001, "abbe_number": null, "onset_of_direct_absorption_at_1_per_μm_eV": 1.49, "onset_above_band_gap_eV": 0.61, "onset_of_direct_absorption_at_10_per_μm_eV": 1.75, "direct_absorption_at_589_nm_per_μm": 22, "efficiency_of_an_ideal_solar_cell_0.5_μm_thick_by_direct_absorption_percent": 17.8}, "ground_state": {"method": "r²SCAN+rVV10", "program": "dft", "energy_above_hull_meV_per_atom": 10, "magnetic_order": "none"}, "notes_on_the_results": {"notes": ["Every transition is moved up by 0.43 eV, which makes the least direct gap 1.04 eV, as in HSE06. The band gap in HSE06 is 0.88 eV, and without phonons nothing is absorbed between the two.", "The transition across r²SCAN+rVV10's least direct gap, at Γ, is forbidden or nearly so: its Kane energy 2|p|²/m is under 0.01 eV. The first transition at that point whose mean Kane energy is 1 eV or more lies 0.99 eV higher.", "Direct absorption that is under 1 per μm, but can still matter in a thick piece, begins at the least direct gap of 1.04 eV.", "Some polarisation reaches 1 per μm at 1.44 eV, and at 1.53 eV all of them do, a spread of 0.10 eV. By axis, it is first reached at 1.53 eV across c and 1.44 eV along c.", "Up to 8 eV, the mean ε₂, smoothed by 0.1 eV, has peaks of 5.3 at 2.0 eV, 6.7 at 3.5 eV and 9.3 at 4.4 eV.", "Light of 589 nm lies above the direct gap, so the index there is the real part of a complex one, which we haven't tested and which can change fast with the wavelength. The mean index doesn't rise from 656 nm to 486, where it is 3.18 and 2.84, so it has no Abbe number.", "Sunlight (AM1.5G) offers 52.1 mA/cm² above the band gap of 0.88 eV, of which a film 500 nm thick on a mirror, with no reflection at its front, absorbs 33.4 by direct transitions. With only the radiative loss of a perfect absorber with that gap, a film's efficiency would be 17.8%.", "The remaining notes are on the crystal's structure and ground state.", "In r²SCAN+rVV10, a gap as narrow as this crystal's is often half the real one, or less."]}, "run_times": {"this_property": ["HSE06 single point with band energies (16 atoms, 50 k-points, bands at 4 k-points): 54 s on 32 vCPUs (Intel Xeon).", "r²SCAN+rVV10 single point with independent-particle optics (16 atoms, 72 k-points, 192 bands, k·p interpolation between the k-points): 2.7 min on 4 vCPUs (Intel Xeon).", "r²SCAN+rVV10 single point with independent-particle optics (16 atoms, 72 k-points, 1 k-point for the optics, 28 empty bands): 85 s on 4 vCPUs (Intel Xeon).", "Together these used 45 vCPU-minutes."]}}